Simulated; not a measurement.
{"formula": "SrCuAu2", "space_group": "R-3m", "property": "orbital make-up of the electronic states", "method": {"name": "r²SCAN, with Löwdin's projections of the states", "program": "our DFT code", "known_error": "In our tests on 61 crystals, our DFT code and VASP agreed within 0.05 eV on a centre and 1 point on a share nine times in ten, but another choice of orbitals often changes a share by 10 to 60% of itself, and typically moves a centre by 0.1 eV, or by 0.3 for an early metal's d and 0.7 for a metal's p."}, "notes": ["Our DFT code projects the states on free atoms' orbitals, made orthogonal by Löwdin's method, and our own script averages over energy, so counts and shares are approximate.", "A shell's centre is the mean energy of the middle 80% of its filled states, over all its element's atoms, and its marks are the means around their 10% and 90% points. Its count includes its share of the bonds, so a formally empty shell has one too.", "Energies are from the Fermi level, and states are counted down to −12 eV. A shell may have gaps between its marks, so its centre is a mean and needn't be a level. Weight in a distant band can pull a mark far out, and the centre too.", "Densities of states are of both spins, and are converged to about 5%, except beside narrow peaks and in dips. Those at the Fermi level are averaged over about 0.1 eV, so beside a steep edge they take in its tail.", "The empty d shell of Sr is projected on for the shares, and not for the counts.", "The d shell of Sr is wide enough to take in part of the neighbours' states, so its weight at the Fermi level can be too high.", "These states are calculated without spin–orbit coupling, which would split Au 5d."], "caution": "Some of these results are doubtful; see the notes after them.", "structure": {"cell": {"a": 4.457, "c": 15.803}, "sites": [["Sr", "3a", 0, 0, 0], ["Cu", "3b", 0, 0, 0.5], ["Au", "6c", 0, 0, 0.2055]], "relaxed_in": "r²SCAN", "starting_structure": "a calculated one from the Alexandria database"}, "values": {"filled_shells": {"Cu 3d": {"electrons_per_atom": 9.8, "centre_eV": -2.41, "lower_mark_eV": -4.0, "upper_mark_eV": -1.7}, "Au 5d": {"electrons_per_atom": 9.8, "centre_eV": -4.65, "lower_mark_eV": -5.9, "upper_mark_eV": -3.0}}, "states_at_the_fermi_level_per_eV_per_atom": 0.25, "mean_states_per_eV_per_atom_in_ranges_from_the_fermi_level": {"−1.5 to 0 eV": 0.38, "−0.3 to 0 eV": 0.26, "0 to 0.3 eV": 0.25, "0 to 1.5 eV": 0.41}, "shares_at_the_fermi_level_percent": {"Sr 4d": 29, "Au 5d": 9, "Cu 3d": 7, "the rest": 54}, "states_at_the_fermi_level_per_eV_per_atom_of_its_element": {"Sr 4d": 0.3, "Cu 3d": 0.075, "Au 5d": 0.046}}, "ground_state": {"method": "r²SCAN", "program": "our DFT code", "energy_above_hull_meV_per_atom": 98, "magnetic_order": "none"}, "notes_on_the_results": {"notes": ["Within 1.5 eV of the Fermi level the density of states, per eV and atom and averaged over about 0.1 eV, is highest (0.62) at the upper end of that range. Within 1.5 eV of the Fermi level it is lowest (0.24) at +0.05 eV.", "The rest of the states lies in shells that aren't named, such as most elements' outer s, or in no orbital, as between the atoms. At the Fermi level it is so large that the named shells are a poor description. Most metals' empty p shells aren't projected on, so their neighbours' counts and shares take in part of that weight."]}, "run_times": {"this_property": ["Our DFT code, r²SCAN single point with density of states, 2 runs (4 atoms, 10×10×10 k-mesh, 18×18×18 k-mesh for the density of states): 18 to 33 s each on 16 vCPUs (Intel Xeon).", "Of these, the runs added for the analysis of the shells (methods run: r²SCAN) used 8.8 vCPU-minutes.", "Of these, the runs added for the analysis of the Fermi level (methods run: r²SCAN) used 4.8 vCPU-minutes.", "A calculation may also rest on runs that weren't added for it."]}}